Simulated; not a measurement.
{"formula": "Li5CuF8", "space_group": "R-3m", "property": "electric field gradients and quadrupole couplings", "method": {"name": "r²SCAN", "program": "dft", "known_error": "In our tests on 74 crystals, none a known magnet or with a U, 83 quadrupole couplings lay typically 10% from the measured ones, but small ones can be far off, and in four salts with nearly degenerate d orbitals Fe's Mössbauer splittings were mostly 1.6 to 3 times too large."}, "notes": ["The gradients are for atoms at rest. Vzz is the tensor's principal value of largest size. A coupling is the size of eQVzz/h, for the isotope's tabulated quadrupole moment Q (Stone, IAEA, INDC(NDS)-0833, 2021). A site's number counts its element's sites in the structure's order.", "The gradients are those of the magnetic state, whose order, uneven filling of the orbitals or slight distortion can give a site a gradient or an asymmetry that the structure's symmetry forbids. Where it makes a site's atoms differ, the largest is given. An NQR line leaves out the hyperfine field of that order, which would split it.", "The remaining notes are on the crystal's structure and ground state.", "r²SCAN can choose the wrong magnetic order, or give one to a crystal that really has none."], "caution": "The crystal's structure or ground state is in some doubt; see the notes after the results.", "structure": {"cell": {"a": 5.709, "c": 14.452}, "sites": [["Li", "6c", 0, 0, 0.359], ["Li", "9d", 0.5, 0, 0.5], ["Cu", "3a", 0, 0, 0], ["F", "6c", 0, 0, 0.2338], ["F", "18h", 0.1545, 0.8455, 0.0772]], "relaxed_in": "r²SCAN", "starting_structure": "a calculated one from the Materials Project"}, "values": {"sites": {"Li1": {"Vzz_1e21_V_per_m2": -0.122, "asymmetry": 0.0, "isotope": "7Li", "quadrupole_coupling_size_MHz": 0.118, "highest_NQR_line_MHz": 0.059}, "Li2": {"Vzz_1e21_V_per_m2": -0.21, "asymmetry": 0.03, "isotope": "7Li", "quadrupole_coupling_size_MHz": 0.202, "highest_NQR_line_MHz": 0.101}, "Cu": {"Vzz_1e21_V_per_m2": -0.111, "asymmetry": 0.13, "Vzz_axis": "along c", "isotope": "63Cu", "quadrupole_coupling_size_MHz": 0.592, "highest_NQR_line_MHz": 0.297}, "F1": {"Vzz_1e21_V_per_m2": 0.9, "asymmetry": 0.0}, "F2": {"Vzz_1e21_V_per_m2": 12.0, "asymmetry": 0.17}}}, "ground_state": {"method": "r²SCAN", "program": "dft", "energy_above_hull_meV_per_atom": 9, "magnetic_order": "antiferromagnetic"}, "notes_on_the_results": {"notes": ["By Löwdin's projections, Cu's d orbitals hold 8.79 electrons, and dxy + dx²−y² − (dxz + dyz)/2 − dz² is 0.00, with z along the axis of Vzz. These counts move charge from anions to cations, so they compare only between sites with like neighbours, and to about 0.03 electron. A positive imbalance makes Vzz more positive, but uneven p orbitals, which aren't counted, often outweigh it.", "The remaining notes are on the crystal's structure and ground state.", "Learned potentials relaxed some other structures of this formula and put them higher, and DFT didn't calculate them, so one may still be lower.", "Without a U, the gap in r²SCAN of a compound with moments on an open d shell can be several times too narrow."]}, "run_times": {"this_property": ["r²SCAN single point with electric field gradients (28 atoms, 216 k-points, spin-polarised): 85 s on 16 vCPUs (Intel Xeon).", "r²SCAN single point (28 atoms, 216 k-points, spin-polarised): 29 s on 16 vCPUs (AMD EPYC).", "Together these used 30 vCPU-minutes."]}}